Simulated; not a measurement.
{"film": "amorphous In–Ga–Zn oxide (In:Ga:Zn = 1:3:2)", "defect": "one H in an oxygen vacancy", "method": "Plane-wave PAW DFT in VASP 6.6.1, with the potentials In_d, Ga_d_GW, Zn, O and H, at 450 eV, in a periodic amorphous cell of about 72 metal atoms, made self-consistent at the one k-point (¼, ¼, ¼). Each run begins with a rough one in PBEsol, which in a charged cell gives a BRMIX warning, as it starts from neutral atoms. Every run is a single point at a structure that r²SCAN relaxed in our DFT code, in a cell that a learned potential had quenched. A defect's structure is a minimum from a search about one site. It needn't be the lowest there, nor its charge the stable one. The cell has one defect for about 100 O, and a uniform background cancels any charge. Its O are matched to the perfect film's by the least movement, which also names any vacant site, and a distance from the defect is from the nearest of that site and its H. r²SCAN and LAK are meta-GGAs, and HSE06 is a screened hybrid. A quadrupole coupling, as NMR sees it, is C_Q = eQV_zz/h, where V_zz is the largest principal value in size of the electric field gradient at the nucleus, with the atoms at rest and no spin. η is that tensor's asymmetry, from 0 to 1, and near 1 the sign of C_Q means little. Q is 2.85783 for ²H, −25.58 for ¹⁷O, 772 for ¹¹⁵In, 107 for ⁷¹Ga and 122 for ⁶⁷Zn, in mb (Pyykkö, Mol. Phys. 116, 1328, 2018), the last good to 8%. The cores are frozen, so their polarisation is left out. The atoms described are any H, any hydroxyl's O, the nearest metal to any H on metal and, where electrons are trapped, the nearby metal or pair of metals whose spheres gain most s electrons in r²SCAN. Beside an H, those must also match the metals that hold the electrons in our DFT code. If that leaves no O or no metal, the most changed one is added, which is that within 4 Å whose 1s level the defect moves most, up or down. In, Ga and Zn count as bonded to O within 2.65, 2.35 and 2.5 Å, and to H within 2.45, 2.2 and 2.25, and H to O within 1.3.", "film's_making": "The film is modelled by 8 cubic, periodic and stoichiometric cells of 168 atoms, with no surface and no hydrogen of their own. A learned potential cooled each from a melt, at 10 K/ps from 1,900 to 700 K, at no pressure. r²SCAN relaxed the cells to zero pressure, though a cube keeps a shear stress of about 1 GPa, and aged them: it put a vacancy (neutral, and +2) or a proton at each O, or a hydride beside each metal atom, relaxed, undid that and relaxed again, and kept any form that was over 0.04 eV lower with no O–O or metal–metal bond. A wider search can still find lower ones. A sputtered or ALD film isn't made so, and its structure may differ.", "known_errors": "Against PySCF's r²SCAN with all electrons in 11 small molecules, the gradients at In, Ga and Zn were on average 10 to 12% too small with the usual potentials, and 2 to 4% with semicore ones, which free the next s and p shells. With either they were about 4% too small at O, and 3% too large at H. In four cells of amorphous InGaZnO₄, semicore potentials raised In's by 10%, Ga's by 9% and Zn's by 4%. No value here is corrected for that. In five defects' cells with the usual potentials, a cutoff of 600 eV or four k-points moved an element's in r²SCAN by under 1% on average. No larger cell was tried, and no second code has repeated a film.", "lab_check": "Against seven measured couplings of Zn, Ga and O in crystalline oxides and hydroxides, r²SCAN's median miss was 20%, which misses our bar of 15%, LAK's 20% and HSE06's 18%. r²SCAN's were 20 to 26% too small at three Ga, 43% at the one Zn, and up to 17% too large at three O. With semicore potentials, which we tried afterwards, its median miss was 18%. We found none at In or H, or in a film.", "series": "Quadrupole couplings: single H atoms in oxygen vacancies in amorphous In–Ga–Zn oxide (In:Ga:Zn = 1:3:2)", "cell": {"name": "cell 4, site 126", "atoms_with_no_defect": "In12 Ga36 Zn24 O96", "side_Å": 12.92, "film's_density_g/cm³": 5.48}, "charge": "−1", "hydrogen_is": "H on metal", "metals_about_the_vacant_site_in_the_perfect_film": "InGaZn2", "atoms_within_4_Å_of_the_defect_or_described_below,_by_their_numbers_in_this_cell,_xyz_in_Å": "the vacant site: -0.84 -0.07 0.50; H 167: 0.00 0.00 0.00; Ga 37: -1.44 -0.64 -0.81; Zn 67: 0.80 -0.57 1.30; O 76: -1.73 -1.78 0.85; O 93: -2.37 1.08 -0.04; O 133: -0.70 1.71 2.24; O 90: 1.25 2.08 -0.67; Zn 64: -2.90 -0.79 1.94; O 98: -0.36 -2.09 -1.56; In 10: -0.62 2.65 0.22; O 139: 2.02 -1.83 0.37; O 127: -1.42 0.59 -2.32; Ga 12: 1.43 -2.12 -1.38; O 163: 2.08 0.96 2.00; O 138: 0.53 -1.71 2.84; O 149: -3.06 -1.43 -1.55; O 158: 2.36 -0.79 -2.26; Ga 43: 2.64 2.04 0.50; Ga 23: -3.77 1.93 0.88; Zn 55: -2.15 1.39 3.51; Zn 51: -2.03 -3.41 -0.17; O 162: -3.73 0.92 2.44; Zn 63: -0.33 -3.28 2.14; Ga 39: 0.84 1.76 3.18; O 84: -2.10 -0.69 3.91; In 11: -3.29 1.56 -2.06; Ga 44: -0.30 -1.01 4.31; Zn 71: -2.51 4.23 -0.29", "about_this_form": ["In r²SCAN this form's highest filled level lies over the conduction edge or within 0.3 eV of it, so in a larger cell the band may take its electrons.", "Its H is bonded as at charge +1, and metals nearby trap the two further electrons. Except in Ga-rich films with no In, such forms nearly always lie over their site's form at +1 in HSE06, even with the Fermi level at the conduction edge."], "nuclei": [{"nucleus": "²H of atom 167", "is": "an H on metal", "neighbours_(and_how_many_O_each_metal_has)": "Zn at 1.63 Å (3 O), Ga at 1.77 Å (5 O); nearest O at 2.52 and 2.61 Å", "C_Q_MHz": {"r²SCAN": 0.069, "LAK": 0.071, "HSE06": 0.072}, "η": {"r²SCAN": 0.27, "LAK": 0.27, "HSE06": 0.26}}, {"nucleus": "¹⁷O of atom 93", "is": "the most changed O within 4 Å", "neighbours_(and_how_many_O_each_metal_has)": "Ga at 1.88 Å (5 O), Ga at 2.10 Å (5 O), In at 2.27 Å (6 O), In at 2.36 Å (4 O)", "from_the_defect_Å": 1.99, "in_the_perfect_film": "Ga at 1.89 Å (4 O), Zn at 1.97 Å (4 O), In at 2.04 Å (5 O), In at 2.30 Å (6 O)", "moved_from_there_Å": 1.4, "in_the_perfect_film_in_r²SCAN": {"C_Q_MHz": -2.34, "η": 0.98}, "C_Q_MHz": {"r²SCAN": -3.28, "LAK": -3.2, "HSE06": -3.44}, "η": {"r²SCAN": 0.48, "LAK": 0.49, "HSE06": 0.55}}, {"nucleus": "⁶⁷Zn of atom 67", "is": "the nearest metal to an H on metal", "neighbours": "O at 1.94, 1.98 and 2.11 Å; H at 1.63 Å; nearest metal Ga at 3.00 Å", "from_the_defect_Å": 1.63, "in_the_perfect_film": "O at 1.92, 1.93, 2.00 and 2.06 Å; nearest metal Ga at 3.06 Å", "moved_from_there_Å": 0.14, "in_the_perfect_film_in_r²SCAN": {"C_Q_MHz": 10.9, "η": 0.28}, "C_Q_MHz": {"r²SCAN": -21.5, "LAK": -22.0, "HSE06": -22.5}, "η": {"r²SCAN": 0.3, "LAK": 0.29, "HSE06": 0.29}}, {"nucleus": "¹¹⁵In of atom 10", "is": "a metal with a share of the trapped electrons", "neighbours": "O at 2.15, 2.22, 2.23 and 2.36 Å; nearest metal Zn at 2.52 Å", "from_the_defect_Å": 2.73, "in_the_perfect_film": "O at 2.04, 2.09, 2.09, 2.19 and 2.27 Å; nearest metal Ga at 3.10 Å", "moved_from_there_Å": 0.59, "s_electrons_gained_in_r²SCAN": 0.15, "in_the_perfect_film_in_r²SCAN": {"C_Q_MHz": -154, "η": 0.55}, "C_Q_MHz": {"r²SCAN": -271, "LAK": -279, "HSE06": -292}, "η": {"r²SCAN": 0.42, "LAK": 0.4, "HSE06": 0.41}}, {"nucleus": "⁶⁷Zn of atom 71", "is": "a metal with a share of the trapped electrons", "neighbours": "O at 1.92, 2.04 and 2.10 Å; nearest metal In at 2.52 Å", "from_the_defect_Å": 4.68, "in_the_perfect_film": "O at 1.85, 1.94, 1.97 and 2.04 Å; nearest metal Ga at 2.65 Å", "moved_from_there_Å": 0.45, "s_electrons_gained_in_r²SCAN": 0.09, "in_the_perfect_film_in_r²SCAN": {"C_Q_MHz": -29.1, "η": 0.95}, "C_Q_MHz": {"r²SCAN": -21.2, "LAK": -22.0, "HSE06": -22.8}, "η": {"r²SCAN": 0.79, "LAK": 0.8, "HSE06": 0.75}}], "other_atoms_within_4_Å": {"columns": "the atom (and its neighbours), its distance from the defect in Å, C_Q in MHz in the perfect film in r²SCAN, the same here in r²SCAN, LAK and HSE06, and η here in r²SCAN", "rows": ["Ga 37 (5 O and 1 H, was 4 O) 1.55 16.2 7.2 7.4 7.3 0.53", "O 76 (GaZn3) 1.96 -2.03 3.23 3.13 3.29 0.35", "O 133 (InGaZn) 2.50 5.01 4.49 4.20 4.67 0.07", "O 90 (InGaZn) 2.52 4.96 5.47 5.20 5.54 0.27", "Zn 64 (4 O) 2.62 -32.3 -32.7 -33.2 -34.0 0.85", "O 98 (Ga2Zn) 2.63 4.69 4.96 4.65 5.13 0.35", "O 139 (Ga2Zn) 2.75 4.76 4.38 4.09 4.54 0.96", "O 127 (InGa2) 2.78 5.37 5.56 5.28 5.75 0.70", "Ga 12 (4 O) 2.91 13.5 15.2 15.2 15.8 0.45", "O 163 (Ga2Zn2) 3.04 -2.40 -1.95 -1.86 -2.07 0.79", "O 138 (GaZn2) 3.17 4.00 4.06 3.78 4.20 0.43", "O 149 (Ga2Zn) 3.31 3.69 3.36 3.21 3.43 0.89", "O 158 (Ga2Zn) 3.37 5.68 5.70 5.34 5.90 0.72", "Ga 43 (4 O) 3.37 20.0 19.3 19.3 20.1 0.54", "Ga 23 (5 O, was 4 O) 3.57 26.8 12.3 12.4 12.9 0.71", "Zn 55 (4 O) 3.59 -20.9 22.7 23.2 23.1 0.61", "Zn 51 (4 O) 3.61 34.5 -22.5 -23.0 -23.3 0.69", "O 162 (GaZn3) 3.62 2.70 -2.06 -1.99 -2.13 0.92", "Zn 63 (4 O) 3.64 18.0 40.2 40.9 40.5 0.67", "Ga 39 (4 O) 3.66 -14.0 -19.0 -18.9 -20.0 0.29", "O 84 (InGaZn2) 3.69 2.57 3.16 2.95 3.33 0.92", "In 11 (6 O) 3.90 -240 252 250 265 0.77", "Ga 44 (4 O) 3.96 13.8 10.8 10.9 11.4 0.92"]}, "run_times": ["r²SCAN ground state, with core levels and field gradients, in VASP, 2 runs (168 atoms): 518 to 820 s each on 16 vCPUs (AMD EPYC, Intel Xeon).", "LAK ground state, with core levels and field gradients, in VASP (168 atoms): 485 s on 16 vCPUs (Intel Xeon).", "HSE06 ground state, with core levels and field gradients, in VASP (168 atoms): 2,770 s on 16 vCPUs (Intel Xeon)."]}